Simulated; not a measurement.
{"formula": "MgNb4VO12", "space_group": "P1", "property": "Bader charges", "method": {"name": "r²SCAN+U (U = 1 eV on V), with Bader's analysis of the density", "program": "our DFT code", "known_error": "In our tests on over 100 crystals, our DFT code's and VASP's mean charges of an element differed by 0.01 e in the median, and by about 0.3 e at most, in perchlorates, where our DFT code's match a calculation with all the electrons."}, "notes": ["Sites are numbered by element in the order of the structure's list, and are given only where an element's atoms differ by 0.05 e or more.", "A Bader charge is not an oxidation state: in a salt it's usually smaller, and in an alloy it also counts how the atoms share the space.", "Our own script averages the atoms' charges, and gives any maximum of the density on a bond between two like atoms of a non-metal or metalloid to those atoms.", "The remaining notes are on the crystal's structure and ground state.", "In our tests on oxides, the gap in r²SCAN with a U missed measured ones by 0.5 eV on average, and was about as often too wide as too narrow.", "r²SCAN+U can choose the wrong magnetic order, or give one to a crystal that really has none."], "values": {"mean_charges_e": {"Mg": 1.76, "Nb": 2.86, "V": 1.64, "O": -1.24}, "charges_of_unlike_sites_e": {"O1": -1.22, "O2": -1.22, "O3": -1.2, "O4": -1.24, "O5": -1.24, "O6": -1.28, "O7": -1.2, "O8": -1.2, "O9": -1.23, "O10": -1.28, "O11": -1.28, "O12": -1.24}, "mean_basin_volumes_Å3": {"Mg": 4.7, "Nb": 9.3, "V": 9.5, "O": 14.1}}, "structure": {"cell": {"a": 5.225, "b": 5.56, "c": 7.637, "alpha": 85.09, "beta": 89.98, "gamma": 89.99}, "sites": [["Mg", "1a", 0.0013, 0.0003, 0.0003], ["Nb", "1a", 0.501, 0.0813, 0.7896], ["Nb", "1a", 0.5011, 0.0731, 0.2846], ["Nb", "1a", 0.9976, 0.574, 0.7896], ["Nb", "1a", 0.9985, 0.5818, 0.2924], ["V", "1a", 0.4981, 0.4876, 0.4947], ["O", "1a", 0.0873, 0.627, 0.0557], ["O", "1a", 0.1985, 0.9095, 0.7715], ["O", "1a", 0.2102, 0.317, 0.3602], ["O", "1a", 0.3143, 0.4275, 0.7385], ["O", "1a", 0.3188, 0.7931, 0.3708], ["O", "1a", 0.3619, 0.1081, 0.0562], ["O", "1a", 0.5943, 0.1249, 0.5515], ["O", "1a", 0.6899, 0.4132, 0.2656], ["O", "1a", 0.7197, 0.825, 0.8586], ["O", "1a", 0.818, 0.9309, 0.2348], ["O", "1a", 0.8202, 0.2922, 0.8763], ["O", "1a", 0.8633, 0.6095, 0.5581]], "relaxed_in": "r²SCAN+U (U = 1 eV on V)", "starting_structure": "a calculated one from the Materials Project"}, "ground_state": {"method": "r²SCAN+U", "program": "our DFT code", "energy_above_hull_meV_per_atom": 70, "magnetic_order": "antiferromagnetic"}, "run_times": {"this_property": ["Our DFT code, r²SCAN+U single point with Bader charges (36 atoms, 96 k-points, spin-polarised): 3.7 min on 16 vCPUs (Intel Xeon)."]}}